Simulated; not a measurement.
{"formula": "La5Sn3C", "space_group": "P6_3/mcm", "property": "surface energy and work function", "of": {"face": "(0 0 0 1)", "terminations": ["La3Sn3, with La2C at 1.76 Å beneath it as cut", "La2C, with La3Sn3 at 1.76 Å beneath it as cut"]}, "method": {"name": "r²SCAN on a slab", "program": "dft", "known_error": "In our r²SCAN tests on four faces of Fe and Ni, work functions were 0.25 to 1.0 eV too low, and Fe's mean surface energy matched measurement; other magnets' are untested."}, "notes": ["Those differ slightly, which adds to the error of any difference between the runs, and can by itself fail a check.", "The slab was started in the crystal's magnetic order, and no other was tried at the face.", "The surface stress is rough: in our test on one face of a metal, it went from 0.8 to 1.9 N/m with the mesh and the thickness.", "The cut breaks 15.3 La–Sn (3.36 to 4.01 Å), 3.8 La–C (2.68 Å) and 2.6 La–La (3.52 Å) bonds per nm², for the two new faces together.", "The slab's two sides differ, so its energy and stress are their means, and any pair of numbers is in the order of the terminations.", "The slab is bare and stoichiometric. A learned potential (PET-OMat) chose its cut and starting positions, from which r²SCAN relaxed it, with its middle held. A reconstruction may have been missed, and no other thickness was tried.", "The values leave out spin–orbit coupling."], "caution": "Some of these results are doubtful; see the notes after them.", "values": {"mean_surface_energy_J_per_m2": 0.73, "work_function_eV": [3.48, 2.0], "mean_tensile_surface_stress_averaged_over_directions_N_per_m": -0.5, "outer_atoms_move_out_from_slab_middle_A": [{"La": -0.36, "Sn": -0.36}, {"La": 0.11, "C": -2.12}]}, "structure": {"cell": {"a": 9.503, "c": 7.036}, "sites": [["La", "4d", "1/3", "2/3", 0], ["La", "6g", 0.2126, 0, 0.25], ["Sn", "6g", 0.5858, 0, 0.25], ["C", "2b", 0, 0, 0]], "relaxed_in": "r²SCAN", "starting_structure": "a calculated one from the Materials Project", "slab": {"atoms": 36, "thickness_A": 14.1, "surface_cell": {"a": 9.5, "b": 9.5, "gamma": 120.0}}}, "ground_state": {"method": "r²SCAN", "program": "dft", "energy_above_hull_meV_per_atom": 47, "magnetic_order": "ferromagnetic"}, "notes_on_the_results": {"notes": ["Relaxing forms new C–C bonds of 1.40 Å.", "It moves C atoms by up to 2.1 Å, so the values are of a face that has rearranged, and may no longer end as it was cut.", "Another cut of this face, which the learned potential puts about as low or lower, wasn't calculated to the end or failed a check.", "The remaining notes are on the crystal's structure and ground state.", "DFT often gives a metal weak moments that the real one lacks, so this one's may not be real."]}, "run_times": {"this_property": ["The learned potential PET-OMat, first guess at the structure, which DFT may not use (18 atoms): 7 s on 4 vCPUs (AMD EPYC).", "The learned potential PET-OMat, screening and relaxations of candidate slabs, 3 runs (at most 96 atoms): from 73 s (1 face) to 5.4 min (12 faces) on 16 vCPUs, summing to 8.6 min.", "r²SCAN relaxation in a fixed cell, 4 runs (72 atoms, 12 k-points, spin-polarised, cell with vacuum): from 5.2 min (6 steps) to 7.9 min (7 steps) on 32 vCPUs, summing to 27 min.", "r²SCAN relaxation in a fixed cell, 2 runs (36 atoms, spin-polarised, cell with vacuum): 3.4 min (24 k-points, 5 steps) and 7.3 min (16 k-points, 17 steps) on 16 vCPUs (AMD EPYC).", "r²SCAN single point, 11 runs: from 77 s (18 atoms, 360 k-points, spin-polarised) to 5.2 min (36 atoms, 240 k-points, spin-polarised) on 16 vCPUs, summing to 35 min.", "r²SCAN single point, 2 runs (18 atoms, 460 k-points): 9 s and 24 s (spin-polarised) on one H100 GPU.", "r²SCAN single point (18 atoms, 460 k-points, spin-polarised): 16 min on 16 vCPUs (AMD EPYC).", "Together these used 33 vCPU-hours and 33 s of an H100.", "These runs were for 4 cuts of its faces together."]}}